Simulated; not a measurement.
{"formula": "CoPt3Sb8", "space_group": "R-3", "property": "relaxed structure and formation energy", "method": {"name": "r²SCAN", "program": "our DFT code", "known_error": "On compounds other than oxides and halides in our tests, it missed measured formation enthalpies by 0.06 eV per atom and volumes by 1.6% on average. Its competing phases and elements may have used any of our builds. Put on one zero, their energies agreed within 0.13 meV per atom in nine of ten, but about one magnetic run in fifty ended in another state."}, "notes": ["A learned potential took the relaxation's first steps, and DFT finished it. No distortion of lower symmetry was looked for, except any that an order of spins or orbitals brings, so the crystal may be unstable against one.", "The values with spin–orbit coupling rest on a further run, with no atom moved. All the others leave it out. In our tests on six compounds, our DFT code and VASP differed by 0.01 eV per atom on average in the coupling's effect on the formation energy.", "The hull is built from a list of measured and predicted phases of these elements, in the same method. Most of those were relaxed by a learned potential and then loosely by DFT, which in a few left the potential's cell as it was.", "In our tests the cohesive energies of 22 transition metals missed by 0.4 eV per atom on average, and a compound carries its elements' errors in proportion.", "The states at the Fermi level are averaged over about 0.1 eV.", "A label such as Sb1 counts that element's sites, in the structure's order.", "Our list of phases has no other structure of this formula, so none was compared.", "r²SCAN puts the magnetic metals Cr, Fe and Co too low in energy beside many of their compounds, so one that has been made can seem unstable, most of all where that element is among its competing phases. In our tests, the formation energies of CoSb, Co₂P, Zr₂Co, HfCo₂, FeGe, FeSi and Cr₃Si lay about 0.1 to 0.2 eV per atom above measured ones, but those of Pt's alloys with Cr or Fe (CrPt₃, FePt, FePt₃ and Fe₃Pt) lay about as far below."], "values": {"formation_energy_eV_per_atom": -0.391, "energy_above_hull_meV_per_atom": 38, "cohesive_energy_eV_per_atom": 3.9, "band_gap_eV": 0.0, "states_at_fermi_level_per_eV_per_atom": 0.3, "unenhanced_sommerfeld_coefficient_mJ_per_K2_per_mol_of_atoms": 0.7, "density_g_per_cm3": 10.08, "volume_Å3_per_atom": 22.21, "magnetic_order": "none", "formation_energy_with_spin_orbit_eV_per_atom": -0.38, "band_gap_with_spin_orbit_eV": 0.0, "states_at_fermi_level_with_spin_orbit_per_eV_per_atom": 0.33, "dimensions_of_bonding": 3, "is_polar": false, "nearest_neighbours_Å": {"Co–Sb": 2.57, "Pt–Sb": 2.67}, "neighbours": {"Co": "6 Sb at 2.57 Å [octahedron, angles 85 to 95°]", "Pt": "6 Sb (2 at 2.67 and 4 at 2.72 Å) [octahedron, angles 84 to 96°]", "Sb1": "3 Pt at 2.67 Å and 1 Sb at 2.78 Å", "Sb2": "1 Co at 2.57 Å, 2 Pt at 2.72 Å and 1 Sb at 2.82 Å"}, "lowest_mixture_of_other_formulas": [{"formula": "PtSb2", "space_group": "Pa-3", "share_of_atoms": 0.75, "formation_energy_eV_per_atom": -0.53, "structure_is_from": "the Materials Project"}, {"formula": "CoSb3", "space_group": "Im-3", "share_of_atoms": 0.222, "formation_energy_eV_per_atom": -0.142, "structure_is_from": "the Materials Project"}, {"formula": "Co", "share_of_atoms": 0.028}], "energy_above_that_mixture_meV_per_atom": 38}, "structure": {"cell": {"a": 9.086, "c": 11.184}, "sites": [["Co", "3a", 0, 0, 0], ["Pt", "9e", 0.5, 0, 0], ["Sb", "6c", 0, 0, 0.3755], ["Sb", "18f", 0, 0.2402, 0.1206]], "relaxed_in": "r²SCAN", "before_relaxation": {"source": "a calculated one, made by putting other elements into a structure from the Materials Project or the Crystallography Open Database and relaxing it with the learned potential PET-OMat", "space_group": "R-3", "cell": {"a": 9.127, "c": 11.241}, "sites": [["Co", "3a", 0, 0, 0], ["Pt", "9e", 0.5, 0, 0], ["Sb", "6c", 0, 0, 0.375], ["Sb", "18f", 0.0013, 0.2396, 0.1205]]}}, "notes_on_the_results": {"notes": ["The formation energy is relative to ferromagnetic fcc Co (lower in r²SCAN than its usual form), fcc Pt and rhombohedral Sb.", "No lower state came from starting with parallel or opposed spins."]}, "run_times": {"relaxation_and_ground_state": ["Our DFT code, r²SCAN single point, 2 runs (12 atoms): 17 s (128 k-points, light settings) and 24 s (32 k-points, spin-polarised) on 4 vCPUs (Intel Xeon).", "Our DFT code, r²SCAN single point, 6 runs: from 5 s (12 atoms, 128 k-points, spin-polarised, light settings) to 40 s (24 atoms, 64 k-points, spin-polarised, light settings) on 16 vCPUs, summing to 90 s.", "Our DFT code, r²SCAN relaxation (12 atoms, 128 k-points, 5 steps): 10 s on 16 vCPUs (AMD EPYC).", "Our DFT code, r²SCAN single point with band energies (12 atoms, 196 k-points, bands at 148 k-points): 30 s on 16 vCPUs (Intel Xeon).", "Our DFT code, r²SCAN single point with density of states (12 atoms, 81 k-points, 648-point k-mesh for the density of states): 9 s on 16 vCPUs (AMD EPYC).", "Our DFT code, r²SCAN+SOC single point with density of states (12 atoms, 81 k-points, 648-point k-mesh for the density of states): 22 s on 16 vCPUs (AMD EPYC).", "Together these used 46 vCPU-minutes."]}}